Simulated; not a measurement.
{"formula": "MgF2", "space_group": "P4_2/mnm", "property": "lattice thermal conductivity", "of": {"temperature_K": 600}, "method": {"name": "the phonons' Boltzmann equation with three-phonon, four-phonon and isotope scattering, and wave-like tunnelling between branches, on forces from r²SCAN", "program": "The DFT code, phono3py 4.13 and FourPhonon 1.3, with our own scripts for the force constants", "known_error": "In our test of r²SCAN near 300 K on 44 crystals that are bonded in three dimensions, it lay typically 13% above single crystals' measured values and 50% above polycrystals', and one in ten was off by a factor of 2."}, "notes": ["The conductivity is a mean over directions, for the perfect lattice as it is at 0 K, whether or not that survives to this temperature.", "The force constants were fitted to the forces in 108 randomly displaced supercells, with Born charges found by perturbation theory with r²SCAN.", "The strongest bonds set the cubic forces' share, which says little of a loosely held atom.", "The carriers' medians are weighted by the heat that each mode carries, and that of the free path needn't be the product of the other two. These medians follow whichever modes still carry the heat, so more scattering can raise them.", "Branches are counted from the lowest at each wavevector.", "The phonons' mesh has 2,057 wavevectors, and a listed mode's share of the heat is that of all its equivalent wavevectors together. The modes nearest Γ also stand for the longer waves that the mesh misses, so their shares, and those of the lowest frequencies, depend on the mesh. The four-phonon rates are sampled at random, so the lifetime and share of a mode that is scattered mostly that way can be far off.", "Tunnelling between branches is in the conductivity, and is left out of the shares of the heat and of the medians. Tunnelling isn't calculated again for any figure in grains, with one isotope or without four-phonon scattering.", "The grains' walls are taken to scatter every phonon.", "Wavevectors q are in the reciprocal axes of the conventional cell.", "The remaining notes are on the crystal's structure and ground state.", "The gap of a halide in r²SCAN is typically 25 to 35% too narrow, by our tests."], "structure": {"cell": {"a": 4.622, "c": 3.047}, "sites": [["Mg", "2a", 0, 0, 0], ["F", "4f", 0.3029, 0.3029, 0]], "relaxed_in": "r²SCAN", "starting_structure": "a measured one from the Crystallography Open Database"}, "values": {"conductivity_W_per_m_K": 10, "conductivity_by_axis_W_per_m_K": {"a": 8.4, "b": 8.4, "c": 13}, "isotopically_pure_conductivity_W_per_m_K": 10, "conductivity_in_100_nm_grains_W_per_m_K": 8.9, "lattice_thermal_diffusivity_mm2_per_s": 2.8, "isochoric_heat_capacity_MJ_per_m3_K": 3.6, "heat_carriers": {"median_free_path_nm": 5.8, "median_speed_km_per_s": 3.8, "median_lifetime_ps": 1.6, "percent_of_heat_capacity_that_carries_half_the_heat": 6.5}, "frequency_below_which_heat_is_carried_cm-1": {"50%": 163, "90%": 341}, "percent_of_heat_by_frequency_cm-1": {"0 to 50": 9, "50 to 100": 17, "100 to 150": 19, "150 to 200": 16, "200 to 250": 14, "250 to 300": 11, "300 to 350": 5, "350 to 400": 4, "over 400": 5}, "percent_of_heat_by_branch": {"1": 23, "2": 15, "3": 11, "4": 12, "5": 7, "6": 5, "7 to 18": 27}, "modes_that_carry_the_most_heat": [{"branch": 3, "at": "q = (1/11, 0, 1/17)", "equivalent_wavevectors": 8, "frequency_cm-1": 68, "speed_km_per_s": 7.5, "lifetime_ps": 7.0, "percent_of_heat": 1.6}, {"branch": 1, "at": "q = (1/11, 0, 0)", "equivalent_wavevectors": 4, "frequency_cm-1": 28, "speed_km_per_s": 4.2, "lifetime_ps": 33, "percent_of_heat": 1.4}, {"branch": 3, "at": "q = (1/11, 0, 0)", "equivalent_wavevectors": 4, "frequency_cm-1": 44, "speed_km_per_s": 6.6, "lifetime_ps": 12, "percent_of_heat": 1.3}, {"branch": 1, "at": "q = (1/11, 0, 1/17)", "equivalent_wavevectors": 8, "frequency_cm-1": 37, "speed_km_per_s": 4.0, "lifetime_ps": 15, "percent_of_heat": 1.0}, {"branch": 1, "at": "q = (1/11, 1/11, 0)", "equivalent_wavevectors": 4, "frequency_cm-1": 25, "speed_km_per_s": 2.8, "lifetime_ps": 62, "percent_of_heat": 1.0}, {"branch": 3, "at": "q = (0, 0, 1/17)", "equivalent_wavevectors": 2, "frequency_cm-1": 51, "speed_km_per_s": 7.9, "lifetime_ps": 13, "percent_of_heat": 1.0}, {"branch": 1, "at": "q = (2/11, 1/11, 0)", "equivalent_wavevectors": 8, "frequency_cm-1": 53, "speed_km_per_s": 5.8, "lifetime_ps": 7.9, "percent_of_heat": 0.9}, {"branch": 1, "at": "q = (2/11, 1/11, 1/17)", "equivalent_wavevectors": 16, "frequency_cm-1": 57, "speed_km_per_s": 4.5, "lifetime_ps": 7.0, "percent_of_heat": 0.9}], "heat_capacity_weighted_anharmonic_linewidth_percent_of_frequency": 3.0, "cubic_forces_at_classical_thermal_displacements_percent_of_harmonic": 25, "four_phonon_percent_of_heat_carrying_phonons_scattering": 16, "tunnelling_percent_of_conductivity": 6}, "ground_state": {"method": "r²SCAN", "program": "dft", "energy_above_hull_meV_per_atom": 0, "magnetic_order": "none"}, "notes_on_the_results": {"notes": ["The conductivity would be 20% higher without four-phonon scattering, and 1% lower in the relaxation-time approximation.", "Our own correction for the longest sound waves, which phono3py's mesh samples poorly, gives 5% of the conductivity.", "A separate calculation of its harmonic spectrum, by frozen waves, found no imaginary mode at its own wavevectors."]}, "run_times": {"this_property": ["Drawing of randomly displaced supercells: 2 s on 4 vCPUs (AMD EPYC).", "r²SCAN single point, 112 runs: from 5 s (18 atoms, 12 k-points) to 48 s (30 atoms, 3×3×3 k-mesh) on 4 vCPUs, summing to 24 min.", "r²SCAN DFPT permittivity and Born charges with their ground state (6 atoms, 128 k-points): 12 s on 4 vCPUs (Intel Xeon).", "phono3py and FourPhonon, phonon Boltzmann transport with three-phonon scattering and randomly sampled four-phonon processes, after a fit of force constants to given forces (6 atoms, 2,057 three-phonon q-points): 3.7 min on 16 vCPUs (AMD EPYC).", "Together these used 2.6 vCPU-hours."]}}